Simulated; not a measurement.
{"formula": "Tl(H2S)(SH)", "space_group": "P-1", "property": "band gap under pressure", "method": {"name": "r²SCAN+rVV10, from cells of slightly less and more volume with the shape and atoms relaxed, at 0 K", "program": "dft", "known_error": "In our tests of r²SCAN on nine mostly stiff crystals without moments, the gap's dE/d ln V was on average 1.0 eV from the measured one and its dE/dP 7 meV per GPa, though a soft crystal's error per GPa can be many times that."}, "notes": ["Its molecules, chains or layers are only weakly bound to one another, so the modulus, and any slope per GPa, is rough.", "The slopes leave out spin–orbit coupling, which can change them.", "The remaining notes are on the crystal's structure and ground state.", "The gap in r²SCAN+rVV10 is typically 20 to 30% too narrow, by our tests.", "With spin–orbit coupling a gap in r²SCAN+rVV10 is usually too narrow, so it needn't be nearer the real one than the gap without."], "structure": {"cell": {"a": 5.071, "b": 6.614, "c": 7.653, "alpha": 66.8, "beta": 74.58, "gamma": 69.14}, "sites": [["Tl", "2i", -0.0041, 0.1452, 0.2125], ["H", "2i", 0.2373, 0.4832, 0.4995], ["H", "2i", 0.3551, 0.5678, 0.1407], ["H", "2i", 0.4311, 0.238, 0.7119], ["S", "2i", 0.3458, 0.2537, 0.5481], ["S", "2i", 0.3945, 0.7774, 0.047]], "relaxed_in": "r²SCAN+rVV10", "starting_structure": "a calculated one from the Alexandria database"}, "values": {"gap_slope_with_pressure_meV_per_GPa": -172, "gap_slope_with_log_volume_eV": 1.69, "least_direct_gap_slope_with_log_volume_eV": 1.79, "hydrostatic_bulk_modulus_GPa": 9.9}, "ground_state": {"method": "r²SCAN+rVV10", "program": "dft", "energy_above_hull_meV_per_atom": 29, "band_gap_eV": 2.49, "band_gap_with_spin_orbit_eV": 2.34, "magnetic_order": "none"}, "notes_on_the_results": {"notes": ["With 2% less and more volume (steps of 0.02 in ln V), and the shape and atoms relaxed, the pressure changes by +0.21 and −0.19 GPa, which is a bulk modulus of 9.9 GPa. Each 1% of volume changes a by 0.24%, b by 0.60% and c by 0.22%, and the angles too.", "The r²SCAN+rVV10 gap changes by −33 meV when squeezed and by +35 meV when stretched, so dE/d ln V is 1.69 eV and dE/dP is −171.6 meV per GPa.", "The least direct gap changes by −35 meV when squeezed and by +37 meV when stretched, so its dE/d ln V is 1.79 eV and its dE/dP is −181.8 meV per GPa."]}, "run_times": {"this_property": ["r²SCAN+rVV10 relaxation in a fixed cell, 11 runs (12 atoms, 192 k-points): from 9 s (1 step) to 2.6 min (5 steps) on 16 vCPUs (Intel Xeon), summing to 5.8 min.", "r²SCAN+rVV10 single point with band energies, 3 runs (12 atoms, bands at 98 k-points): from 8 s (60 k-points) to 9 s (48 k-points) on 16 vCPUs (Intel Xeon), summing to 26 s.", "Together these used 1.7 vCPU-hours."]}}